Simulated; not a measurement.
{"series": "Wet etching of Si(OSiH₃)₃–F, with 3 further water molecules", "what_changes": "the etchant", "about": "These values are gathered from the members' own records, and the series may have further members that aren't given here. A pair of members is compared in the methods that have both. The methods disagree on it if two put it in opposite orders, each by more than any stated margin, and it's otherwise too close to tell if one is within that margin. Signs are counted likewise. A percentage is null where the mean size is within the margin. Agreement between methods doesn't show that they're right.", "quantities": [{"quantity": "the free-energy barrier at 25 °C, in kJ/mol, as the largest rise from the separate reactants, their complex or an intermediate", "methods_and_checks": ["Each cluster is a free molecule, whose name gives the bond that breaks after a dash, or as atoms 1 and 2 of its SMILES, and one step's rate isn't a film's etch rate. The functionals' values are def2-TZVPD single points by PySCF 2.15.1, in SMD water unless another continuum is named, on B3LYP-D4's structures, which a learned potential proposed, and with B3LYP-D4's vibrations. Any CCSD(T) is Psi4 1.11's DLPNO, with MP2's correction to the basis limit and ωB97M-V's solvation. The separate reactants are the cluster alone, and the etchant with its waters, each at 1 mol/L but for water, which is pure. Every method's barrier is along the path whose top is the lowest found by ωB97M-V, though it may start from a minimum beside that path, and every method's highest free energy is on that same path, which needn't be the lowest by the other methods. These calculations missed their check against measurements. ωB97M-V's barriers are 13 kJ/mol (17%) off on average for molecules in water, and order 49 of 53 clearly different pairs rightly, but its differences are about as far off as the measured ones are large. Against films' etch rates it's 27 kJ/mol (30%) off for Si, Ge and their compounds, and 44 (54%) too low for metals' oxides. It orders only 24 of 35 clear pairs of films rightly, and wrongly makes nitride faster than silica in dilute HF, and Ge slower than Si in H₂O₂.", {"for": ["OH⁻", "H₃O⁺ (hydrolysis)", "water, helped by HF", "water, helped by F⁻", "water, helped by H₃PO₄", "water, helped by NH₃", "water, helped by NH₄⁺"], "about": "Water's own path also runs in such a bath, so a barrier above water's doesn't mean that this etchant slows the step."}, {"for": ["H₃O⁺ (hydrolysis)"], "about": "H₃O⁺ has to stay beside the bond, and one of its own few waters attacks, so its barrier is probably higher than in a bath. "}], "members": [{"member": "water", "note": "Associative.", "ωB97M-V": 66.2, "PBE0-D3(BJ)": 65.5, "r²SCAN-D4": 54.8, "LC-ωPBE-D3(BJ)": 64.5, "CCSD(T)": 85.2, "ωB97M-V in C-PCM": 85.1}, {"member": "OH⁻", "note": "Associative. Its record lists a doubt.", "ωB97M-V": 39.3, "PBE0-D3(BJ)": 47.4, "r²SCAN-D4": 38.1, "LC-ωPBE-D3(BJ)": 47.1, "CCSD(T)": 49.7, "ωB97M-V in C-PCM": 39.3}, {"member": "H₃O⁺ (hydrolysis)", "note": "Associative.", "PBE0-D3(BJ)": 109.4, "r²SCAN-D4": 103.1, "LC-ωPBE-D3(BJ)": 107.2, "CCSD(T)": 123.7, "ωB97M-V in C-PCM": 120.4}, {"member": "water, helped by HF", "note": "Associative.", "ωB97M-V": 81.2, "PBE0-D3(BJ)": 83.4, "r²SCAN-D4": 73.3, "LC-ωPBE-D3(BJ)": 82.5, "CCSD(T)": 98.3, "ωB97M-V in C-PCM": 94.4}, {"member": "water, helped by F⁻", "note": "Associative.", "ωB97M-V": 69.4, "PBE0-D3(BJ)": 73.7, "r²SCAN-D4": 63.7, "LC-ωPBE-D3(BJ)": 76.3}, {"member": "H₃PO₄", "note": "Associative.", "ωB97M-V": 73.0, "PBE0-D3(BJ)": 71.3, "r²SCAN-D4": 63.3, "LC-ωPBE-D3(BJ)": 70.8, "ωB97M-V in C-PCM": 78.6}, {"member": "water, helped by H₃PO₄", "note": "Associative.", "ωB97M-V": 71.5, "PBE0-D3(BJ)": 71.7, "r²SCAN-D4": 62.8, "LC-ωPBE-D3(BJ)": 67.7, "ωB97M-V in C-PCM": 81.8}, {"member": "NH₃", "note": "Associative.", "ωB97M-V": 88.9, "PBE0-D3(BJ)": 91.6, "r²SCAN-D4": 86.4, "LC-ωPBE-D3(BJ)": 89.2, "ωB97M-V in C-PCM": 99.5}, {"member": "water, helped by NH₃", "note": "Associative.", "ωB97M-V": 47.7}, {"member": "water, helped by NH₄⁺", "note": "Associative.", "ωB97M-V": 89.3, "PBE0-D3(BJ)": 88.9, "r²SCAN-D4": 76.2, "LC-ωPBE-D3(BJ)": 89.5, "ωB97M-V in C-PCM": 105.9}, {"member": "HO₂⁻, keeping its O–O bond", "note": "Associative. Its record lists a doubt.", "ωB97M-V": 39.1, "PBE0-D3(BJ)": 47.4, "r²SCAN-D4": 37.5, "LC-ωPBE-D3(BJ)": 47.3, "ωB97M-V in C-PCM": 38.5}]}, {"quantity": "the path's highest free energy above the separate reactants at 25 °C, in kJ/mol", "methods_and_checks": ["Each cluster is a free molecule, whose name gives the bond that breaks after a dash, or as atoms 1 and 2 of its SMILES, and one step's rate isn't a film's etch rate. The functionals' values are def2-TZVPD single points by PySCF 2.15.1, in SMD water unless another continuum is named, on B3LYP-D4's structures, which a learned potential proposed, and with B3LYP-D4's vibrations. Any CCSD(T) is Psi4 1.11's DLPNO, with MP2's correction to the basis limit and ωB97M-V's solvation. The separate reactants are the cluster alone, and the etchant with its waters, each at 1 mol/L but for water, which is pure. Every method's barrier is along the path whose top is the lowest found by ωB97M-V, though it may start from a minimum beside that path, and every method's highest free energy is on that same path, which needn't be the lowest by the other methods. These calculations missed their check against measurements. ωB97M-V's barriers are 13 kJ/mol (17%) off on average for molecules in water, and order 49 of 53 clearly different pairs rightly, but its differences are about as far off as the measured ones are large. Against films' etch rates it's 27 kJ/mol (30%) off for Si, Ge and their compounds, and 44 (54%) too low for metals' oxides. It orders only 24 of 35 clear pairs of films rightly, and wrongly makes nitride faster than silica in dilute HF, and Ge slower than Si in H₂O₂.", {"for": ["OH⁻", "H₃O⁺ (hydrolysis)", "water, helped by HF", "water, helped by F⁻", "water, helped by H₃PO₄", "water, helped by NH₃", "water, helped by NH₄⁺"], "about": "Water's own path also runs in such a bath, so a barrier above water's doesn't mean that this etchant slows the step."}, {"for": ["H₃O⁺ (hydrolysis)"], "about": "H₃O⁺ has to stay beside the bond, and one of its own few waters attacks, so its barrier is probably higher than in a bath. "}], "members": [{"member": "water", "ωB97M-V": 66.2, "PBE0-D3(BJ)": 65.5, "r²SCAN-D4": 54.8, "LC-ωPBE-D3(BJ)": 64.5, "CCSD(T)": 85.2, "ωB97M-V in C-PCM": 85.1}, {"member": "OH⁻", "ωB97M-V": 39.3, "PBE0-D3(BJ)": 47.4, "r²SCAN-D4": 38.1, "LC-ωPBE-D3(BJ)": 47.1, "CCSD(T)": 49.7, "ωB97M-V in C-PCM": 39.3}, {"member": "H₃O⁺ (hydrolysis)", "PBE0-D3(BJ)": 109.4, "r²SCAN-D4": 103.1, "LC-ωPBE-D3(BJ)": 107.2, "CCSD(T)": 123.7, "ωB97M-V in C-PCM": 120.4}, {"member": "water, helped by HF", "ωB97M-V": 81.2, "PBE0-D3(BJ)": 83.4, "r²SCAN-D4": 73.3, "LC-ωPBE-D3(BJ)": 82.5, "CCSD(T)": 98.3, "ωB97M-V in C-PCM": 94.4}, {"member": "water, helped by F⁻", "ωB97M-V": 69.4, "PBE0-D3(BJ)": 73.7, "r²SCAN-D4": 63.7, "LC-ωPBE-D3(BJ)": 76.3}, {"member": "H₃PO₄", "ωB97M-V": 73.0, "PBE0-D3(BJ)": 71.3, "r²SCAN-D4": 63.3, "LC-ωPBE-D3(BJ)": 70.8, "ωB97M-V in C-PCM": 78.6}, {"member": "water, helped by H₃PO₄", "ωB97M-V": 71.5, "PBE0-D3(BJ)": 71.7, "r²SCAN-D4": 62.8, "LC-ωPBE-D3(BJ)": 67.7, "ωB97M-V in C-PCM": 81.8}, {"member": "NH₃", "ωB97M-V": 88.9, "PBE0-D3(BJ)": 91.6, "r²SCAN-D4": 86.4, "LC-ωPBE-D3(BJ)": 89.2, "ωB97M-V in C-PCM": 99.5}, {"member": "water, helped by NH₃", "ωB97M-V": 47.7}, {"member": "water, helped by NH₄⁺", "ωB97M-V": 89.3, "PBE0-D3(BJ)": 88.9, "r²SCAN-D4": 76.2, "LC-ωPBE-D3(BJ)": 89.5, "ωB97M-V in C-PCM": 105.9}, {"member": "HO₂⁻, keeping its O–O bond", "ωB97M-V": 39.1, "PBE0-D3(BJ)": 47.4, "r²SCAN-D4": 37.5, "LC-ωPBE-D3(BJ)": 47.3, "ωB97M-V in C-PCM": 38.5}]}, {"quantity": "the free energy of the whole reaction with the neutral reagent, between separate molecules with no explicit water at 25 °C, in kJ/mol", "methods_and_checks": ["Each cluster is a free molecule, whose name gives the bond that breaks after a dash, or as atoms 1 and 2 of its SMILES, and one step's rate isn't a film's etch rate. The functionals' values are def2-TZVPD single points by PySCF 2.15.1, in SMD water unless another continuum is named, on B3LYP-D4's structures, which a learned potential proposed, and with B3LYP-D4's vibrations. Any CCSD(T) is Psi4 1.11's DLPNO, with MP2's correction to the basis limit and ωB97M-V's solvation. The separate reactants are the cluster alone, and the etchant with its waters, each at 1 mol/L but for water, which is pure.", "Against eight measured equilibria, ωB97M-V's net reactions are 28 kJ/mol (109%) too favourable for the four in which HF replaces a borate's OH, and 6 (47%) off on average for the rest.", "Against the NBS tables (Wagman et al., J. Phys. Chem. Ref. Data 11, Suppl. 2, 1982), ωB97M-V in SMD hydrates a lone HF 14 kJ/mol (43%) too weakly, and a water 4 kJ/mol (16%) too strongly, which by itself makes the side with HF too high."], "members": [{"member": "water", "ωB97M-V": 32.2, "PBE0-D3(BJ)": 30.5, "r²SCAN-D4": 34.5, "LC-ωPBE-D3(BJ)": 30.3, "CCSD(T)": 33.7, "ωB97M-V in C-PCM": 30.3}, {"member": "H₃PO₄", "ωB97M-V": 39.0, "PBE0-D3(BJ)": 37.1, "r²SCAN-D4": 43.6, "LC-ωPBE-D3(BJ)": 32.9, "CCSD(T)": 40.1, "ωB97M-V in C-PCM": 41.1}, {"member": "NH₃", "ωB97M-V": 76.4, "PBE0-D3(BJ)": 72.3, "r²SCAN-D4": 81.4, "LC-ωPBE-D3(BJ)": 71.0, "CCSD(T)": 79.2, "ωB97M-V in C-PCM": 80.8}], "agreement": {"margin": 4.0, "all methods": {"on_each_member's_sign": {"agree": 3, "disagree": 0}, "on_each_pair's_order": {"agree": 2, "disagree": 0, "too_close_to_tell": 1}}, "PBE0-D3(BJ) against ωB97M-V": {"on_each_member's_sign": {"agree": 3, "disagree": 0}, "on_each_pair's_order": {"agree": 3, "disagree": 0}, "mean_difference": -2.57, "mean_absolute_difference_as_percent_of_the_mean_size": 5.2, "mean_absolute_difference_in_changes_between_members_as_percent_of_their_mean_size": 5.4}, "r²SCAN-D4 against ωB97M-V": {"on_each_member's_sign": {"agree": 3, "disagree": 0}, "on_each_pair's_order": {"agree": 3, "disagree": 0}, "mean_difference": 3.97, "mean_absolute_difference_as_percent_of_the_mean_size": 8.1, "mean_absolute_difference_in_changes_between_members_as_percent_of_their_mean_size": 6.1}, "LC-ωPBE-D3(BJ) against ωB97M-V": {"on_each_member's_sign": {"agree": 3, "disagree": 0}, "on_each_pair's_order": {"agree": 2, "disagree": 0, "too_close_to_tell": 1}, "mean_difference": -4.47, "mean_absolute_difference_as_percent_of_the_mean_size": 9.1, "mean_absolute_difference_in_changes_between_members_as_percent_of_their_mean_size": 9.5}, "CCSD(T) against ωB97M-V": {"on_each_member's_sign": {"agree": 3, "disagree": 0}, "on_each_pair's_order": {"agree": 3, "disagree": 0}, "mean_difference": 1.8, "mean_absolute_difference_as_percent_of_the_mean_size": 3.7, "mean_absolute_difference_in_changes_between_members_as_percent_of_their_mean_size": 3.8}, "ωB97M-V in C-PCM against ωB97M-V": {"on_each_member's_sign": {"agree": 3, "disagree": 0}, "on_each_pair's_order": {"agree": 3, "disagree": 0}, "mean_difference": 1.53, "mean_absolute_difference_as_percent_of_the_mean_size": 5.7, "mean_absolute_difference_in_changes_between_members_as_percent_of_their_mean_size": 14.3}}}]}